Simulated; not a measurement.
{"formula": "Li4Sr3Si2N6", "space_group": "C2/m", "property": "electronic permittivity and Born charges", "method": {"name": "HSE06 perturbation theory, with the ions held, on the structure from r²SCAN", "program": "dft", "known_error": "In our tests of HSE06 on 19 crystals without moments, the electronic permittivity was typically 2% from the measured one, and at worst 35% too low."}, "notes": ["The indices and the reflectance, at normal incidence, hold well below the gap and above the vibrations, and the polarisability is by Clausius and Mossotti's relation. A single permittivity is a mean over directions, and the single index and the reflectance follow from the mean electronic permittivity. The principal indices are listed lowest first, and the birefringence is their spread.", "Tensors have x along a and y in the plane of a and b, and a Born tensor is that of the atom at its site's listed position, with a row for each direction of the field. An element's sites are numbered in the structure's order.", "The structure's stability wasn't tested in HSE06.", "The remaining notes are on the crystal's structure and ground state.", "The gap in r²SCAN is typically 20 to 30% too narrow, by our tests."], "structure": {"cell": {"a": 6.116, "b": 9.649, "c": 6.193, "beta": 89.73}, "sites": [["Li", "8j", 0.1382, 0.324, 0.1206], ["Sr", "2a", 0, 0, 0], ["Sr", "4h", 0, 0.1919, 0.5], ["Si", "4i", 0.39, 0, 0.3277], ["N", "4i", 0.3185, 0, 0.6212], ["N", "8j", 0.1991, 0.3499, 0.7956]], "relaxed_in": "r²SCAN", "starting_structure": "a calculated one from the Materials Project"}, "values": {"electronic_permittivity": 4.49, "refractive_index": 2.12, "principal_refractive_indices": [2.067, 2.142, 2.15], "birefringence": 0.083, "reflectance_below_the_gap": 0.129, "electronic_polarisability_Å3_per_formula_unit": 23.5, "electronic_permittivity_tensor": [[4.54, 0, 0.11], [0, 4.62, 0], [0.11, 0, 4.32]], "born_charges_e": [{"site": "Li", "mean": 0.96, "tensor": [[0.86, -0.17, -0.11], [-0.21, 0.94, -0.02], [-0.05, 0.04, 1.09]]}, {"site": "Sr1", "mean": 2.7, "tensor": [[2.88, 0, 0.26], [0, 2.52, 0], [0.45, 0, 2.7]]}, {"site": "Sr2", "mean": 2.34, "tensor": [[2.6, 0, 0], [0, 2.5, 0], [-0.11, 0, 1.92]]}, {"site": "Si", "mean": 2.52, "tensor": [[2.28, 0, 0.69], [0, 2.7, 0], [0.61, 0, 2.57]]}, {"site": "N1", "mean": -2.74, "tensor": [[-3.13, 0, -0.04], [0, -2.28, 0], [-0.08, 0, -2.82]]}, {"site": "N2", "mean": -2.69, "tensor": [[-2.45, 0.22, -0.28], [0.31, -3.02, 0.36], [-0.27, 0.2, -2.6]]}]}, "ground_state": {"method": "r²SCAN", "program": "dft", "energy_above_hull_meV_per_atom": 0, "magnetic_order": "none"}, "run_times": {"this_property": ["HSE06 single point (15 atoms, 3×3×3 k-mesh): 10 s on 16 vCPUs (AMD EPYC).", "HSE06 DFPT permittivity and Born charges with their ground state (15 atoms, 3×3×3 k-mesh, further k-points of its own for the field's response): 60 s on 16 vCPUs (AMD EPYC).", "Together these used 19 vCPU-minutes."]}}